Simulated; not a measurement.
{"formula": "YRhInAl4", "space_group": "P4/mmm", "property": "electric field gradients and quadrupole couplings", "method": {"name": "r²SCAN", "program": "dft", "known_error": "In our tests on 74 crystals, 83 quadrupole couplings of various elements lay typically 10% from the measured ones, and within 25% four times in five, though small ones can be far off."}, "notes": ["The gradients are for atoms at rest. Vzz is the tensor's principal value of largest size. A coupling is the size of eQVzz/h, for the isotope's tabulated quadrupole moment Q (Stone, IAEA, INDC(NDS)-0833, 2021).", "Spin–orbit coupling is left out, which can move the gradients at and beside In. In our tests it moved some heavy elements' by next to nothing, and Bi's in Bi₂Se₃ by over half."], "caution": "Some of these results are doubtful; see the notes after them.", "structure": {"cell": {"a": 4.346, "c": 6.979}, "sites": [["Y", "1a", 0, 0, 0], ["Rh", "1b", 0, 0, 0.5], ["In", "1c", 0.5, 0.5, 0], ["Al", "4i", 0, 0.5, 0.3109]], "relaxed_in": "r²SCAN", "starting_structure": "a calculated one from the Open Quantum Materials Database"}, "values": {"sites": {"Y": {"Vzz_1e21_V_per_m2": -1.17, "asymmetry": 0.0}, "Rh": {"Vzz_1e21_V_per_m2": null}, "In": {"Vzz_1e21_V_per_m2": 7.26, "asymmetry": 0.0, "isotope": "115In", "quadrupole_coupling_size_MHz": 136, "highest_NQR_line_MHz": 22.6}, "Al": {"Vzz_1e21_V_per_m2": 4.5, "asymmetry": 0.49, "Vzz_axis": "at right angles to c", "isotope": "27Al", "quadrupole_coupling_size_MHz": 15.9, "highest_NQR_line_MHz": 4.58}}}, "ground_state": {"method": "r²SCAN", "program": "dft", "energy_above_hull_meV_per_atom": 51, "magnetic_order": "none"}, "notes_on_the_results": {"notes": ["In 10²¹ V/m², Vzz comes out as −0.01 (asymmetry 0.00) at Rh. That isn't given as a value, since it changes much with the k-points.", "By Löwdin's projections, Al's p orbital along the axis of Vzz holds 0.52 electrons, and the two across it 0.77 each on average. These counts move charge from anions to cations, so they compare only between sites with like neighbours, and to about 0.03 electron. In our tests such counts followed large changes of a gradient, but not always those of about 10%.", "At Y and In, a coarser mesh of k-points may change the gradient by up to a quarter, or by 0.04 × 10²¹ V/m² where it is small."]}, "run_times": {"this_property": ["r²SCAN single point with electric field gradients (7 atoms, 3,072 k-points): 13 s on 16 vCPUs (Intel Xeon).", "r²SCAN single point with electric field gradients (7 atoms, 1,440 k-points): 17 s on 4 vCPUs (Intel Xeon).", "r²SCAN single point (7 atoms, 640 k-points): 19 s on 4 vCPUs (Intel Xeon).", "Together these used 5.9 vCPU-minutes."]}}